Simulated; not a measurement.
{"formula": "TbNiSn", "space_group": "Pnma", "property": "optical response and colour of a metal", "method": {"name": "r²SCAN", "program": "our DFT code", "known_error": "In our tests on 21 metals, its reflectance near 633 nm missed the measured one by 4 percentage points in the median, but by 19 to 28 in copper, TiN and AuAl₂, and in an earlier test by 38 in VN."}, "notes": ["The spectrum is that of independent particles, without local fields or spin–orbit coupling. The free electrons' damping isn't calculated, but taken as 0.1 eV. The transitions between bands are smeared by 0.1 eV, and their lifetimes, which would smooth peaks and dips, are left out.", "A reflectance is a flat surface's at normal incidence, and the colour is that of its mirror reflection in daylight. They and ε are means over polarisations. The film is free-standing and has that mean ε, and the sunlight is AM1.5G. The sphere is far smaller than the wavelength, and a value for a range is a mean over photon energy.", "The 4f electrons of Tb are held in the core, so every transition from or to them is missing.", "The lowest plasmon is taken as the first energy at which ε₁ rises through zero with an ε₂ under 2, or under 5 if that zero is sharp. The strongest peak of energy loss can lie far higher. Over 8 eV ε₁ often grazes zero, so the plasmon can be many eV wide, and another zero could have counted. Its energy hasn't been tested against measurement.", "The remaining notes are on the crystal's structure and ground state.", "Tb is calculated as trivalent, with its 4f electrons held in the core, so their moment and levels are left out. Its PAW file is pslibrary's, regenerated with an added f projector that was set by agreement with VASP.", "The ground state's values with spin–orbit coupling are our DFT code's without it, plus the changes that VASP finds in r²SCAN, since our DFT code can't add it with our PAW files that hold 4f electrons in the core."], "caution": "The crystal's structure or ground state is in some doubt; see the notes after the results.", "values": {"unscreened_plasma_energy_of_free_electrons_eV": 3.42, "least_unscreened_plasma_energy_over_polarisations_eV": 3.01, "polarisation_of_plasmon_and_onset": "along b", "lowest_plasmon_eV": 14.63, "interband_onset_eV": null, "reflectance_percent": {"450 nm": 43, "550 nm": 42, "633 nm": 47, "650 nm": 48}, "permittivity_at_633_nm": {"ε1": 1.8, "ε2": 15}, "interband_ε2": {"0.5 eV": 34, "0.75 eV": 19, "1 eV": 20, "1.25 eV": 20, "1.5 eV": 18, "2 eV": 14, "3 eV": 12, "5 eV": 9.2}, "colour_CIELAB": {"L*": 72, "a*": 3, "b*": 0, "C*": 3}, "sunlight_absorbed_by_an_opaque_piece_percent": 50, "daylight_through_a_10_nm_film_percent": 33, "width_of_hyperbolic_range_eV": 0.0, "absorption_of_a_small_sphere_in_water_um2_per_um3": {"400 to 700 nm": 16, "700 to 1350 nm": 6.9}, "mean_interband_ε2_from_800_to_2500_nm": 21}, "structure": {"cell": {"a": 7.164, "b": 4.457, "c": 7.628}, "sites": [["Tb", "4c", 0.0148, 0.25, 0.2019], ["Ni", "4c", 0.3017, 0.25, 0.915], ["Sn", "4c", 0.189, 0.25, 0.5873]], "relaxed_in": "r²SCAN", "starting_structure": "a calculated one from the Materials Project"}, "ground_state": {"method": "r²SCAN", "program": "our DFT code", "energy_above_hull_meV_per_atom": 0, "magnetic_order_without_4f_moments": "none"}, "notes_on_the_results": {"notes": ["The free electrons' plasma energy is 3.42 eV (3.0 along a, 4.1 along b and 3.0 along c). The plasmon is given for light polarised along b, where the crystal conducts best. That polarisation's ε₁ first rises through zero at 1.19 eV, but with an ε₂ of 12 that is too damped to count as a plasmon. The lowest zero that is sharp, or has little loss, is the plasmon at 14.63 eV.", "For light polarised along b, the ε₂ of the transitions between bands is already over 1 at 0.3 eV, the lowest energy that is looked at, so no onset is given. A clear window, in which it stays under 1 just above the plasmon, is looked for only where the plasmon lies under 5 eV.", "At 633 nm, by axis, ε is −3.5 + 12i along a, 5.4 + 9.7i along b and 3.7 + 23i along c. Depending on the polarisation, it reflects 52% along a, 36% along b and 54% along c, a contrast of 18 points.", "The absorption of a small sphere of it in water has no strong, clear peak between 0.5 and 5 eV, but rises to 54 μm² per μm³ by 5 eV. The sphere's plasmon needs ε₁ near −3.5 and a small ε₂.", "From 1.24 eV to 2.13 eV, ε₁ is negative for one polarisation and positive for another, and that is the widest of several such stretches. But to count as hyperbolic it has to be larger in size than ε₂ in both, and no such range is 0.05 eV wide. Within that stretch it comes nearest at 1.84 eV, where ε is −5.3 + 15i along a, 4.0 + 11i along b and 8.7 + 23i along c.", "The remaining notes are on the crystal's structure and ground state.", "Learned potentials relaxed some other structures of this formula and put them higher, and DFT didn't calculate them, so one may still be lower."]}, "run_times": {"this_property": ["Our DFT code, r²SCAN single point with independent-particle optics (12 atoms, 240 k-points, 110 empty bands): 50 min on 4 vCPUs (AMD EPYC)."]}}